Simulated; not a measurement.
{"formula": "C12H12CuN2O6", "space_group": "Cc", "property": "electric field gradients and quadrupole couplings", "method": {"name": "r²SCAN+rVV10", "program": "dft", "known_error": "In our tests on 74 crystals, none a known magnet or with a U, 83 quadrupole couplings lay typically 10% from the measured ones, but small ones can be far off, and in four salts with nearly degenerate d orbitals Fe's Mössbauer splittings were mostly 1.6 to 3 times too large."}, "notes": ["The gradients are for atoms at rest. Vzz is the tensor's principal value of largest size. A coupling is the size of eQVzz/h, for the isotope's tabulated quadrupole moment Q (Stone, IAEA, INDC(NDS)-0833, 2021). A site's number counts its element's sites in the structure's order.", "The gradients are those of the magnetic state, whose order, uneven filling of the orbitals or slight distortion can give a site a gradient or an asymmetry that the structure's symmetry forbids. Where it makes a site's atoms differ, the largest is given. An NQR line leaves out the hyperfine field of that order, which would split it.", "Our tests had no ²H, and no ¹⁴N in a molecule. Where water or a CH₃, NH₃ or NH₄ group turns, a measured coupling is an average, and can be far smaller.", "The remaining notes are on the crystal's structure and ground state.", "r²SCAN binds monovalent Cu in oxides too weakly against divalent Cu and the metal, by about 0.1 eV for each Cu atom in our test against measurement. So it makes Cu₂O unstable against CuO and Cu, though the real one is stable.", "Without a U, the gap in r²SCAN+rVV10 of a compound with moments on an open d shell can be several times too narrow.", "r²SCAN+rVV10 can choose the wrong magnetic order, or give one to a crystal that really has none."], "caution": "Some of these results are doubtful; see the notes after them.", "values": {"sites": {"N1": {"Vzz_1e21_V_per_m2": -5.81, "asymmetry": 0.22, "isotope": "14N", "quadrupole_coupling_size_MHz": 2.87, "highest_NQR_line_MHz": 2.31}, "N2": {"Vzz_1e21_V_per_m2": -5.84, "asymmetry": 0.21, "isotope": "14N", "quadrupole_coupling_size_MHz": 2.89, "highest_NQR_line_MHz": 2.32}, "H1": {"Vzz_1e21_V_per_m2": 2.82, "asymmetry": 0.05, "isotope": "2H", "quadrupole_coupling_size_MHz": 0.195, "highest_NQR_line_MHz": 0.149}, "H2": {"Vzz_1e21_V_per_m2": 3.54, "asymmetry": 0.13, "isotope": "2H", "quadrupole_coupling_size_MHz": 0.245, "highest_NQR_line_MHz": 0.192}, "H3": {"Vzz_1e21_V_per_m2": 2.84, "asymmetry": 0.06, "isotope": "2H", "quadrupole_coupling_size_MHz": 0.196, "highest_NQR_line_MHz": 0.15}, "H4": {"Vzz_1e21_V_per_m2": 2.84, "asymmetry": 0.05, "isotope": "2H", "quadrupole_coupling_size_MHz": 0.196, "highest_NQR_line_MHz": 0.15}, "H5": {"Vzz_1e21_V_per_m2": 4.33, "asymmetry": 0.12, "isotope": "2H", "quadrupole_coupling_size_MHz": 0.3, "highest_NQR_line_MHz": 0.233}, "H6": {"Vzz_1e21_V_per_m2": 2.96, "asymmetry": 0.04, "isotope": "2H", "quadrupole_coupling_size_MHz": 0.205, "highest_NQR_line_MHz": 0.156}, "H7": {"Vzz_1e21_V_per_m2": 2.69, "asymmetry": 0.06, "isotope": "2H", "quadrupole_coupling_size_MHz": 0.186, "highest_NQR_line_MHz": 0.143}, "H8": {"Vzz_1e21_V_per_m2": 3.13, "asymmetry": 0.17, "isotope": "2H", "quadrupole_coupling_size_MHz": 0.217, "highest_NQR_line_MHz": 0.172}, "H9": {"Vzz_1e21_V_per_m2": 3.45, "asymmetry": 0.14, "isotope": "2H", "quadrupole_coupling_size_MHz": 0.238, "highest_NQR_line_MHz": 0.187}, "H10": {"Vzz_1e21_V_per_m2": 2.93, "asymmetry": 0.05, "isotope": "2H", "quadrupole_coupling_size_MHz": 0.203, "highest_NQR_line_MHz": 0.154}, "H11": {"Vzz_1e21_V_per_m2": 2.69, "asymmetry": 0.09, "isotope": "2H", "quadrupole_coupling_size_MHz": 0.186, "highest_NQR_line_MHz": 0.144}, "H12": {"Vzz_1e21_V_per_m2": 2.88, "asymmetry": 0.05, "isotope": "2H", "quadrupole_coupling_size_MHz": 0.199, "highest_NQR_line_MHz": 0.152}, "Cu": {"Vzz_1e21_V_per_m2": -9.85, "asymmetry": 0.13, "Vzz_axis": "at 86° to its shortest bond (to O)", "isotope": "63Cu", "quadrupole_coupling_size_MHz": 52.4, "highest_NQR_line_MHz": 26.3}, "C1": {"Vzz_1e21_V_per_m2": 3.34, "asymmetry": 0.33}, "C2": {"Vzz_1e21_V_per_m2": 3.23, "asymmetry": 0.02}, "C3": {"Vzz_1e21_V_per_m2": 3.33, "asymmetry": 0.36}, "C4": {"Vzz_1e21_V_per_m2": 3.2, "asymmetry": 1.0}, "C5": {"Vzz_1e21_V_per_m2": 3.02, "asymmetry": 0.92}, "C6": {"Vzz_1e21_V_per_m2": 3.51, "asymmetry": 0.34}, "C7": {"Vzz_1e21_V_per_m2": 3.3, "asymmetry": 0.08}, "C8": {"Vzz_1e21_V_per_m2": 3.11, "asymmetry": 0.94}, "C9": {"Vzz_1e21_V_per_m2": 3.21, "asymmetry": 0.04}, "C10": {"Vzz_1e21_V_per_m2": 3.47, "asymmetry": 0.32}, "C11": {"Vzz_1e21_V_per_m2": 3.35, "asymmetry": 0.05}, "C12": {"Vzz_1e21_V_per_m2": 3.11, "asymmetry": 0.97}, "O1": {"Vzz_1e21_V_per_m2": 10.0, "asymmetry": 0.8, "isotope": "17O", "quadrupole_coupling_size_MHz": 6.19, "highest_NQR_line_MHz": 1.69}, "O2": {"Vzz_1e21_V_per_m2": -10.3, "asymmetry": 0.98, "isotope": "17O", "quadrupole_coupling_size_MHz": 6.38, "highest_NQR_line_MHz": 1.69}, "O3": {"Vzz_1e21_V_per_m2": -14.8, "asymmetry": 0.32, "isotope": "17O", "quadrupole_coupling_size_MHz": 9.18, "highest_NQR_line_MHz": 2.7}, "O4": {"Vzz_1e21_V_per_m2": -13.9, "asymmetry": 0.31, "isotope": "17O", "quadrupole_coupling_size_MHz": 8.63, "highest_NQR_line_MHz": 2.54}, "O5": {"Vzz_1e21_V_per_m2": -13.4, "asymmetry": 0.8, "isotope": "17O", "quadrupole_coupling_size_MHz": 8.31, "highest_NQR_line_MHz": 2.27}, "O6": {"Vzz_1e21_V_per_m2": -14.8, "asymmetry": 0.81, "isotope": "17O", "quadrupole_coupling_size_MHz": 9.18, "highest_NQR_line_MHz": 2.51}}}, "structure": {"cell": {"a": 4.819, "b": 25.179, "c": 10.649, "beta": 96.13}, "sites": [["N", "4a", 0, 0.0564, 0], ["N", "4a", 0.1851, 0.3246, 0.2805], ["H", "4a", 0.0426, 0.463, 0.7205], ["H", "4a", 0.2049, 0.3669, 0.784], ["H", "4a", 0.1995, 0.4983, 0.4351], ["H", "4a", 0.2347, 0.2755, 0.8062], ["H", "4a", 0.2943, 0.1363, 0.5688], ["H", "4a", 0.2994, 0.2522, 0.0278], ["H", "4a", 0.3233, 0.105, 0.0742], ["H", "4a", 0.422, 0.1362, 0.4413], ["H", "4a", 0.4071, 0.3731, 0.9067], ["H", "4a", 0.3855, 0.4303, 0.0806], ["H", "4a", 0.405, 0.1908, 0.9094], ["H", "4a", 0.4477, 0.335, 0.1427], ["Cu", "4a", 0.3384, 0.3859, 0.3845], ["C", "4a", 0.0059, 0.2314, 0.1588], ["C", "4a", 0.2079, 0.263, 0.1124], ["C", "4a", 0.2304, 0.0223, 0.662], ["C", "4a", 0.232, 0.0659, 0.0785], ["C", "4a", 0.2916, 0.3093, 0.1756], ["C", "4a", 0.3525, 0.0666, 0.7452], ["C", "4a", 0.354, 0.0276, 0.1599], ["C", "4a", 0.3825, 0.4919, 0.5011], ["C", "4a", 0.3954, 0.2523, 0.7681], ["C", "4a", 0.3984, 0.3179, 0.59], ["C", "4a", 0.4892, 0.4683, 0.0815], ["C", "4a", 0.4902, 0.2057, 0.8262], ["O", "4a", 0.0212, 0.1699, 0.9937], ["O", "4a", 0.1073, 0.4392, 0.2882], ["O", "4a", 0.2029, 0.1057, 0.7632], ["O", "4a", 0.1987, 0.3426, 0.6268], ["O", "4a", 0.2169, 0.3812, 0.8698], ["O", "4a", 0.2513, 0.145, 0.4806]], "relaxed_in": "r²SCAN+rVV10", "starting_structure": "a measured one from the Crystallography Open Database"}, "ground_state": {"method": "r²SCAN+rVV10", "program": "dft", "energy_above_hull_meV_per_atom": 203, "magnetic_order": "antiferromagnetic", "kind_of_order_is_decided_in_this_method": false}, "notes_on_the_results": {"notes": ["Among the atoms of Cu, Vzz lies along 2 different directions.", "By Löwdin's projections, Cu's d orbitals hold 9.31 electrons, and dxy + dx²−y² − (dxz + dyz)/2 − dz² is −0.58, with z along the axis of Vzz. These counts move charge from anions to cations, so they compare only between sites with like neighbours, and to about 0.03 electron. A positive imbalance makes Vzz more positive, but uneven p orbitals, which aren't counted, often outweigh it.", "Where the asymmetry is near 1, Vzz's sign and axis say little.", "The remaining notes are on the crystal's structure and ground state.", "Its volume ends 5% smaller than in the measured structure from which it began.", "The magnetic order is undecided, since the lowest states are too close to rank with confidence.", "The gap depends on the order: in r²SCAN+rVV10 and on the same k-points, another state, with a net moment of 1.0 μB per formula unit, has a gap that is 0.07 eV narrower."]}, "run_times": {"this_property": ["r²SCAN+rVV10 single point with electric field gradients (66 atoms, 81 k-points, spin-polarised): 3.1 min on 16 vCPUs (AMD EPYC).", "r²SCAN+rVV10 single point (66 atoms, 81 k-points, spin-polarised): 5.4 min on 16 vCPUs (AMD EPYC).", "Together these used 2.3 vCPU-hours."]}}